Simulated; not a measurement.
{"formula": "Y4Pt3Si", "space_group": "Pmm2", "property": "optical response and colour of a metal", "method": {"name": "r²SCAN", "program": "dft", "known_error": "In our tests on 21 metals, its reflectance near 633 nm missed the measured one by 4 percentage points in the median, but by 19 to 28 in copper, TiN and AuAl₂, and in an earlier test by 38 in VN."}, "notes": ["The spectrum is that of independent particles, without local fields or spin–orbit coupling. The free electrons' damping isn't calculated, but taken as 0.1 eV. The transitions between bands are smeared by 0.1 eV, and their lifetimes, which would smooth peaks and dips, are left out.", "A reflectance is a flat surface's at normal incidence, and the colour is that of its mirror reflection in daylight. They and ε are means over polarisations. The film is free-standing and has that mean ε, and the sunlight is AM1.5G. The sphere is far smaller than the wavelength, and a value for a range is a mean over photon energy.", "The lowest plasmon is taken as the first energy at which ε₁ rises through zero with an ε₂ under 2, or under 5 if that zero is sharp. The strongest peak of energy loss can lie far higher. Over 8 eV ε₁ often grazes zero, so the plasmon can be many eV wide, and another zero could have counted. Its energy hasn't been tested against measurement."], "structure": {"cell": {"a": 3.946, "b": 4.221, "c": 10.708}, "sites": [["Y", "1a", 0, 0, 0], ["Y", "1b", 0, 0.5, 0.2801], ["Y", "1c", 0.5, 0, 0.4949], ["Y", "1d", 0.5, 0.5, 0.7801], ["Pt", "1a", 0, 0, 0.728], ["Pt", "1b", 0, 0.5, 0.5537], ["Pt", "1c", 0.5, 0, 0.2149], ["Si", "1d", 0.5, 0.5, 0.0642]], "relaxed_in": "r²SCAN", "starting_structure": "a calculated one from the Alexandria database"}, "values": {"unscreened_plasma_energy_of_free_electrons_eV": 3.44, "least_unscreened_plasma_energy_over_polarisations_eV": 1.89, "polarisation_of_plasmon_and_onset": "along b", "lowest_plasmon_eV": 13.63, "interband_onset_eV": null, "reflectance_percent": {"450 nm": 47, "550 nm": 48, "633 nm": 50, "650 nm": 50}, "permittivity_at_633_nm": {"ε1": 0.26, "ε2": 17}, "interband_ε2": {"0.5 eV": 47, "0.75 eV": 37, "1 eV": 30, "1.25 eV": 24, "1.5 eV": 23, "2 eV": 17, "3 eV": 12, "5 eV": 8.1}, "colour_CIELAB": {"L*": 75, "a*": 1, "b*": 1, "C*": 2}, "sunlight_absorbed_by_an_opaque_piece_percent": 45, "daylight_through_a_10_nm_film_percent": 29, "width_of_hyperbolic_range_eV": 0.0, "absorption_of_a_small_sphere_in_water_um2_per_um3": {"400 to 700 nm": 18, "700 to 1350 nm": 6.2}, "mean_interband_ε2_from_800_to_2500_nm": 30}, "ground_state": {"method": "r²SCAN", "program": "dft", "energy_above_hull_meV_per_atom": 19, "magnetic_order": "none"}, "notes_on_the_results": {"notes": ["The free electrons' plasma energy is 3.44 eV (4.0 along a, 4.0 along b and 1.9 along c). The plasmon is given for light polarised along b, where the crystal conducts best. That polarisation's ε₁ first rises through zero at 1.26 eV, but with an ε₂ of 25 that is too damped to count as a plasmon. The lowest zero that is sharp, or has little loss, is the plasmon at 13.63 eV.", "For light polarised along b, the ε₂ of the transitions between bands is already over 1 at 0.3 eV, the lowest energy that is looked at, so no onset is given. A clear window, in which it stays under 1 just above the plasmon, is looked for only where the plasmon lies under 5 eV.", "At 633 nm, by axis, ε is 0.53 + 11i along a, 3.6 + 19i along b and −3.4 + 21i along c. Depending on the polarisation, it reflects 42% along a, 50% along b and 58% along c, a contrast of 16 points.", "The absorption of a small sphere of it in water has no strong, clear peak between 0.5 and 5 eV, but rises to 58 μm² per μm³ by 5 eV. The sphere's plasmon needs ε₁ near −3.5 and a small ε₂.", "From 3.23 eV to 5.09 eV, ε₁ is negative for one polarisation and positive for another, and that is the widest of several such stretches. But to count as hyperbolic it has to be larger in size than ε₂ in both, and no such range is 0.05 eV wide. Within that stretch it comes nearest at 4.28 eV, where ε is 1.5 + 8.6i along a, −1.2 + 8.9i along b and 1.8 + 9.4i along c."]}, "run_times": {"this_property": ["r²SCAN single point with independent-particle optics (8 atoms, 336 k-points, 86 empty bands, k·p interpolation between the k-points): 34 min on 4 vCPUs (AMD EPYC)."]}}